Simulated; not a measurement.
{"formula": "NaCrSnSe4", "space_group": "Pm", "property": "orbital make-up of the electronic states", "method": {"name": "r²SCAN+rVV10, with Löwdin's projections of the states", "program": "our DFT code", "known_error": "In our tests on 61 crystals, our DFT code and VASP agreed within 0.05 eV on a centre and 1 point on a share nine times in ten, but another choice of orbitals often changes a share by 10 to 60% of itself, and typically moves a centre by 0.1 eV, or by 0.3 for an early metal's d and 0.7 for a metal's p."}, "notes": ["Our DFT code projects the states on free atoms' orbitals, made orthogonal by Löwdin's method, and our own script averages over energy, so counts and shares are approximate.", "A shell's centre is the mean energy of the middle 80% of its filled states, over all its element's atoms, and its marks are the means around their 10% and 90% points. Its count includes its share of the bonds, so a formally empty shell has one too.", "Energies are from the valence-band top, and states are counted down to −17 eV. A shell may have gaps between its marks, so its centre is a mean and needn't be a level. Weight in a distant band can pull a mark far out, and the centre too.", "The shares of the highest filled and the lowest empty state are means over any states that are degenerate with them. Those within 0.3 eV can differ, since a flatter band nearby can outweigh that state.", "The rest of the states lies in shells that aren't named, such as most elements' outer s, or in no orbital, as between the atoms. Most metals' empty p shells aren't projected on, so their neighbours' counts and shares take in part of that weight.", "These states are calculated without spin–orbit coupling, which would split Se 4p and Sn 5p.", "The remaining notes are on the crystal's structure and ground state.", "Without a U, the gap in r²SCAN+rVV10 of a compound with moments on an open d shell can be several times too narrow.", "r²SCAN+rVV10 can choose the wrong magnetic order, or give one to a crystal that really has none."], "values": {"filled_shells": {"Cr 3d": {"electrons_per_atom": 4.7, "centre_eV": -1.91, "lower_mark_eV": -4.2, "upper_mark_eV": -0.8}, "Sn 5s": {"electrons_per_atom": 1.3, "centre_eV": -7.6, "lower_mark_eV": -13.4, "upper_mark_eV": -4.8}, "Sn 5p": {"electrons_per_atom": 2.1, "centre_eV": null, "lower_mark_eV": null, "upper_mark_eV": -1.7}, "Se 4p": {"electrons_per_atom": 4.6, "centre_eV": -2.25, "lower_mark_eV": -4.6, "upper_mark_eV": -0.5}}, "shares_within_0.3_eV_of_the_valence_band_top_percent": {"Se 4p": 89, "Cr 3d": 7, "Sn 5p": 2, "the rest": 2}, "shares_within_0.3_eV_of_the_conduction_band_bottom_percent": {"Se 4p": 46, "Sn 5s": 30, "Cr 3d": 17, "Sn 5p": 2, "the rest": 5}, "shares_of_the_highest_filled_state_percent": {"Se 4p": 88, "Cr 3d": 10, "the rest": 2}, "shares_of_the_lowest_empty_state_percent": {"Se 4p": 46, "Sn 5s": 29, "Cr 3d": 18, "Sn 5p": 1, "the rest": 6}}, "structure": {"cell": {"a": 6.49, "b": 3.783, "c": 7.525, "beta": 109.3}, "sites": [["Na", "1a", 0, 0, 0], ["Cr", "1a", 0.1416, 0, 0.5118], ["Sn", "1b", 0.6443, 0.5, 0.5034], ["Se", "1a", 0.5442, 0, 0.7172], ["Se", "1a", 0.7451, 0, 0.2921], ["Se", "1b", 0.0679, 0.5, 0.7137], ["Se", "1b", 0.2156, 0.5, 0.3094]], "relaxed_in": "r²SCAN+rVV10", "starting_structure": "a calculated one, made by putting other elements into a structure from the Materials Project or the Crystallography Open Database and relaxing it with the learned potential PET-OMat"}, "ground_state": {"method": "r²SCAN+rVV10", "program": "our DFT code", "energy_above_hull_meV_per_atom": 8, "magnetic_order": "antiferromagnetic"}, "notes_on_the_results": {"notes": ["Part of Sn 5p lies far down, among the s bands, which pull its lower mark down to −12.8 eV, and can pull its centre too, which comes out at −5.45 eV, so neither is given as a value."]}, "run_times": {"this_property": ["Our DFT code, r²SCAN+rVV10 single point with density of states (14 atoms, 96 k-points, 600-point k-mesh for the density of states, spin-polarised): 3.0 min on 16 vCPUs (Intel Xeon)."]}}